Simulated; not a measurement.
{"formula": "Fe2Co4Ga2C", "space_group": "I4/mmm", "property": "magnetocrystalline anisotropy and orbital moments", "method": {"name": "r²SCAN with spin–orbit coupling, in the projected form, by second variation, summed by tetrahedra, without the spins' canting", "program": "dft", "known_error": "On 20 ferromagnetic metals in our tests, given their measured structures and orders, it had the measured easy direction for 16 and the anisotropy constant within a factor of two for 10, but another order can reverse its sign. r²SCAN has no unique form for spins that can tilt. On 60 random magnets with small cells, in the DFT code but with smearing, older PAW data and coarser k-meshes, the spin–orbit part in its multicollinear form, which we trust less, differed from the projected form's by a median of 21%, and had the other sign for 6."}, "notes": ["In the calculated order, spins are parallel out to 2.69 Å, and opposed in all of the Co–Fe pairs at 2.71 Å and in none of the Co–Co pairs at 2.76 Å. The real crystal's pattern can be another.", "The anisotropy is for 0 K, and includes the dipolar energy. We haven't tested the orbital moments against measurements.", "The remaining notes are on the crystal's structure and ground state.", "r²SCAN puts the magnetic metals Cr, Fe and Co too low in energy beside many of their compounds, so one that has been made can seem unstable, most of all where that element is among its competing phases.", "r²SCAN can give a metal moments that are too large, or that the real one lacks, and can choose the wrong order."], "structure": {"cell": {"a": 5.444, "c": 6.679}, "sites": [["Fe", "4e", 0, 0, 0.2898], ["Co", "8h", 0.2467, 0.2467, 0], ["Ga", "4d", 0, 0.5, 0.25], ["C", "2a", 0, 0, 0]], "relaxed_in": "r²SCAN", "starting_structure": "a calculated one from the Alexandria database"}, "values": {"anisotropy_constant_MJ_per_m3": 0.26, "anisotropy_energy_meV_per_magnetic_atom": 0.027, "easy_axis": "c", "direction_is_clear_of_the_k_point_error": true, "orbital_moments_μB": {"spins along c": {"Fe": 0.052, "Co": 0.034, "C": 0.006}, "spins along a": {"Fe": 0.039, "Co": 0.055, "C": -0.001}}}, "ground_state": {"method": "r²SCAN", "program": "dft", "energy_above_hull_meV_per_atom": 141, "magnetic_order": "antiferromagnetic"}, "notes_on_the_results": {"notes": ["Spin–orbit coupling is added to the collinear state by second variation. In r²SCAN the spin moments within atomic spheres are Fe ±2.61, Co ±1.24, C ±0.05 μB. The magnetic atoms are taken to be those of Fe and Co.", "The easy axis is c. Spins at right angles to it, along a, cost 0.0271 meV per magnetic atom more, so K = 0.263 MJ/m³, to within about 0.043 from the k-points and how they are summed.", "In meV per magnetic atom, the energy along a less that along c is made of +0.0345 from spin–orbit coupling in second variation with smearing, +0.0089 from removing the smearing and −0.0163 from the dipolar fields between the atoms (without a sample's shape). Half the change in each element's spin–orbit energy is Fe −0.0167, Co +0.0432, Ga +0.0072, C −0.0001. That splits what two elements cause together equally between them, and would add up to the first part if second order were exact.", "Orbital moments are means over a site's atoms, projected on orthogonalised (Löwdin) atomic orbitals, in second variation, and positive where parallel to the atom's spin.", "The dipolar part is summed over the spin density of the run without spin–orbit coupling. It leaves out each atom's field on itself, taking an atom to be all the points that lie nearest to it. With touching spheres as the atoms, it would be −0.017 meV per magnetic atom, in place of −0.016.", "In its projected form, r²SCAN sees the spin density only along the direction that is being tested, so a tilt of the spins away from that direction has no exchange field. Symmetry lets the spins cant when they lie along some of these directions. The projected form leaves out the energy of that canting, which can exceed the whole anisotropy, and reverse its sign.", "The finest k-mesh has 1,728 points. The directions' energies are summed on it by tetrahedra, which have no smearing but converge more slowly with the k-mesh. The density, the spin and orbital moments and the elements' shares have a Gaussian smearing of 0.1 eV. The PAW data and the cutoff, of 561 eV, are the defaults of the DFT code."]}, "run_times": {"this_property": ["r²SCAN single point (18 atoms, 216 k-points, spin-polarised): 20 s on 8 vCPUs (Intel Xeon).", "NumPy and SciPy, dipolar sum over the spin density: 7 s on 8 vCPUs (Intel Xeon).", "r²SCAN single point with force-theorem magnetic anisotropy, continued from the converged state (18 atoms, 216 k-points, 1,728-point k-mesh for the non-self-consistent bands, spin-polarised): 3.5 min on 8 vCPUs (Intel Xeon).", "Together these used 32 vCPU-minutes."]}}